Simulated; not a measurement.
{"formula": "Ca2RhAl3", "space_group": "P6_3/mmc", "property": "surface energy and work function", "of": {"face": "(1 0 -1 1)", "termination": "half a plane of Rh, with 2 Al at 0.38 Å beneath it as cut"}, "method": {"name": "r²SCAN on a slab", "program": "dft", "known_error": "In our r²SCAN tests, work functions were 0.2 eV too low on average and up to 0.7 (37 faces of 16 crystals), and five elements' mean surface energies within 21% of measurement; compounds' are untested."}, "notes": ["The surface stress is rough: in our test on one face of a metal, it went from 0.8 to 1.9 N/m with the mesh and the thickness.", "The cut leaves half of one plane on each side, and a face that ends in a whole plane can have very different values.", "The slab is bare and stoichiometric. A learned potential (PET-OMat) chose its cut and starting positions, from which r²SCAN relaxed it. A reconstruction may have been missed, and no other thickness was tried."], "structure": {"cell": {"a": 5.568, "c": 8.801}, "sites": [["Ca", "4f", "1/3", "2/3", 0.0551], ["Rh", "2a", 0, 0, 0], ["Al", "6h", 0.8402, 0.6804, 0.25]], "relaxed_in": "r²SCAN", "starting_structure": "a calculated one from the Open Quantum Materials Database", "slab": {"atoms": 72, "thickness_A": 12.7, "surface_cell": {"a": 10.41, "b": 11.14, "gamma": 105.5}}}, "values": {"surface_energy_J_per_m2": 1.23, "work_function_eV": 3.42, "tensile_surface_stress_averaged_over_directions_N_per_m": 0.6, "outer_atoms_move_out_from_slab_middle_A": {"Rh": -0.32}}, "ground_state": {"method": "r²SCAN", "program": "dft", "energy_above_hull_meV_per_atom": 1, "magnetic_order": "none"}, "notes_on_the_results": {"notes": ["The cut breaks 25.1 Ca–Al (3.16 to 3.27 Å), 8.9 Ca–Rh (3.25 Å), 7.2 Al–Al (2.90 Å), 5.4 Ca–Ca (3.36 Å) and 5.4 Rh–Al (2.69 Å) bonds per nm², for the two new faces together.", "Another cut of this face gives 1.19 J/m², as the mean of its two sides.", "Another cut of this face gives 1.2 J/m², as the mean of its two sides."]}, "run_times": {"this_property": ["The learned potential PET-OMat, first guess at the structure, which DFT may not use (12 atoms): 9 s on 4 vCPUs (AMD EPYC).", "The learned potential PET-OMat, screening and relaxations of candidate slabs, 3 runs (at most 112 atoms): from 57 s (1 face) to 4.8 min (12 faces) on 16 vCPUs (AMD EPYC), summing to 7.2 min.", "r²SCAN relaxation in a fixed cell, 6 runs (cell with vacuum): from 19 s (24 atoms, 49 k-points, 4 steps) to 2.7 min (72 atoms, 16 k-points, 5 steps) on 16 vCPUs, summing to 9.0 min.", "r²SCAN single point, 10 runs: from 20 s (24 atoms, 100 k-points, cell with vacuum) to 2.3 min (72 atoms, 30 k-points, cell with vacuum) on 16 vCPUs, summing to 11 min.", "r²SCAN single point (12 atoms, 800 k-points): 19 s on 4 vCPUs (AMD EPYC).", "Together these used 7.2 vCPU-hours.", "These runs were for 6 cuts of its faces together."]}}